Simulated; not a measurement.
{"title": "A matched pair for the selective deposition of Mo: Mo(PhEt)₂, with no inhibitor, on Mo(110) and on fluorinated SiO₂", "precursor": "Mo(PhEt)₂ [bis(ethylbenzene)molybdenum]", "co-reactant": "H₂ [hydrogen]", "series": ["Selective deposition: each precursor, with no inhibitor, on two surfaces. The first is bare Mo(110), and the second is amorphous SiO₂ with 4.1 F per nm²", "Selective deposition: Mo(PhEt)₂ [bis(ethylbenzene)molybdenum], with no inhibitor, on two surfaces. The first is bare Mo(110), and the second is each member in turn"], "method": "Plane-wave PAW DFT, on periodic slabs. Learned potentials quenched any glass and proposed the poses and paths, and r²SCAN+rVV10 refined the lowest, so it gives the structures, bond lengths and charges. The other functionals' energies are single points on those structures, with hybrids only where the slab has a gap. A lower pose or path may exist, and only a few sorts of first reaction were searched.", "known_errors": "Such calculations failed our test of whether they predict a measured selectivity. A kinetic rule, which we fixed beforehand, turned their energies into a call of growth on one surface, on the other, or with no selectivity. It was right for 22 of 50 published cases (44%), where always saying “no selectivity” is right for 25. Of the 25 selective cases it got 6 and had 3 backwards, and it called 9 of the other 25 selective. Where all the functionals agreed it was right for 19 of 38. On 24 further cases it got 11, as does that same guess. This tests the slabs, the energies and that rule together, and says nothing of any one energy's accuracy. The simpler comparisons of rates that are given here weren't tested themselves, and neither they nor the methods' agreement should be read as a forecast of whether or where a film grows. Each surface is one small, ideal patch, which is taken to stay as it is. A rate is that of the most reactive site that was found, however scarce, so a face with few such sites can seem as reactive as one with many. Steps, grain boundaries, dirt, later reactions, the precursor's decomposition in the gas and the growth of nuclei are left out, so a ratio of first steps' rates isn't a film's selectivity. This method's transition states missed our check against measurements: r²SCAN+rVV10 put 18 of 19, mostly of small molecules on silicon and metals, lower against the gas than experiments do, and was off by 0.38 eV on average (76% of their mean size, or 3.7 decades in a rate at 250 °C), and rev-vdW-DF2 by 0.30 eV (59%). A second check judged r²SCAN+rVV10's mean errors by pass marks that we fixed beforehand. Its measurements are mostly of small molecules, and its desorptions mostly of weakly bound ones, near 200 K. The 55 free-energy barriers to desorption from metals were 22% off, mostly too high, which passes, but is no better than guessing one value for all (rev-vdW-DF2 was 30% off, mostly too low, and misses). Without Au and Ag r²SCAN+rVV10's error is 32%, which would miss. The 31 on bare oxides and graphite were 18% off, which passes (rev-vdW-DF2 was 29% off, and misses). The 20 prefactors of desorption were 1.5 decades off, mostly too high, which only just passes, but is no better than guessing one value for all. The 16 free-energy barriers to a first reaction on metals were 26% off, mostly too low, which misses (rev-vdW-DF2 was 26% off, mostly too low, and misses). The 14 free-energy barriers to a layer's decomposition on metals were 51% off, mostly too high, which misses, and is no better than guessing one value for all (rev-vdW-DF2 was 50% off, and misses). The worst was four times too high, in a perfect layer that left its fragments no free site, and 3 more layers gave no value. The 10 chances that a precursor reacts at a collision were 4.2 decades off, too high in 8, which misses, and is no better than guessing one value for all (rev-vdW-DF2 was 4.0 decades off, too high in 8, and misses). About half of those references are our estimates from the dose that saturates a face, whereas the calculation is for its best site. The 12 chances that H₂ or CH₄ reacts at a collision with a metal were 1.6 decades off, too high in 12, which passes (rev-vdW-DF2 was 1.0 decades off, too high in 10, and passes). The 43 full layers' densities were 27% off, which misses. On metals the outcome was right for 42 of 43 molecules that react on heating, and 18 of 27 that leave whole, which misses. Another 5 of its slowest cases hadn't ended. No rate was checked for a precursor of Mo, Ru or Hf, on a native oxide, or for any precursor on a layer. The fluorinated SiO₂ slab isn't in its lowest form. The values here count from the slab as it was prepared, unless they say otherwise.", "definitions": "Energies are electronic ones, in eV, with no zero-point term. A binding energy, a top and a reaction energy count from the surface and the molecule apart, and are negative where they lie lower. A reaction's top is its highest saddle, or what stands in for one, and its products may lie higher still. Its barrier is that top above the whole molecule's bound state, as it's given. No barrier was searched between that state and the gas or a path's start, so the desorption barrier is taken as the binding's size. A reaction's values are those of the site where its path was followed, and its product may lie lower at another. A table of the fastest reaction's rates takes each method's own fastest at each temperature. A star marks what is bound to the surface, and ·H a molecule or ligand that has taken up a hydrogen.", "rates": {"about": "Rates are by transition-state theory, from each named method's energies on r²SCAN+rVV10's structures, with a value for each temperature. The spread is the range of the methods' logarithms. rev-vdW-DF2 and optB88-vdW are close kin, so their agreement shows little. Gases are ideal, with their translation, rigid rotation, symmetry number and spin. Calculated vibrations are r²SCAN+rVV10's harmonic ones, of the whole molecule and of the surface's light atoms that it engages. A small imaginary one counts as real, and any under 50 cm⁻¹ is raised to that. Estimated vibrations come from a rule of ours, which turns a gas's rigid motions into soft vibrations and is fitted to calculated ones, so their prefactors are only typical ones. On 919 calculated states, most of them outside that fit, it misses the free energy's thermal part by 12% on average (about 13-fold in a rate at 280 °C), and by far more with bulky ligands, so it's shifted to match a like calculated state where there is one. Every site is taken to cover 0.2 nm², to match the calculated one, to ignore its neighbours and to trap each molecule that strikes it while it's empty. Desorption follows from that by detailed balance. “At once” marks a constant over kT/h, about 10¹³ s⁻¹, where this theory fails and no spread is given. A reaction's rate is how fast an unreacted site is converted for good, if that were its only reaction. A product can fall back until its by-product leaves, or until a further step uses it up, which is assumed to take a second. Only the time that a site spends unreacted is counted, so a rate can exceed that step's. An H atom that splits off an arriving molecule on a metal is assumed not to return. The rate includes the wait for a molecule, so it can't exceed the collisions, and methods that all reach that limit may still differ on the barrier. Tunnelling, other conformers and a weakly bound molecule's free gliding are left out, so the spread isn't the whole error. These are single steps on an ideal face, and not rates of growth.", "celsius": [150, 250, 350], "pressures_Pa": {"precursor": 10, "co-reactant": 100}}, "surfaces": {"Mo(110)": {"is": "bare Mo(110)", "work_function_eV": {"r²SCAN+rVV10": 4.74}}, "fluorinated SiO₂": {"is": "amorphous SiO₂ with 4.1 F per nm²", "note": "This is one patch of 1.5 nm² of one glass, whose sites differ from each other and from other patches'. It has strained small rings, and hollows about 5 Å deep. Its highest filled level lies at its back.", "slab's_band_edges_from_the_vacuum_eV": {"r²SCAN+rVV10": {"highest_filled": -8.84, "lowest_empty": -2.35}, "HSE06-D3(BJ)": {"highest_filled": -9.82, "lowest_empty": -2.16}}}}, "co_reactant_on_the_clean_surface": {"Mo(110)": {"cell": "1.12 nm², 64 atoms before the gas, 3×3 k-points and 510 eV", "whole_molecule": {"held_by": "2 bonds between its H and the face's Mo", "shortest_distances_Å": {"its H to the face's Mo": 1.88}, "its_most_stretched_bond": "H–H, by 17%", "bader_charge_of_the_bound_molecule_e": -0.17, "binding_energy_eV": {"r²SCAN+rVV10": -0.5, "rev-vdW-DF2": -0.4, "optB88-vdW": -0.35, "spread": "0.15 eV (30%)"}, "vibrations": "calculated", "desorption": {"log10_prefactor_per_second_at_250_C": 14.5, "log10_rate_constant_per_second": {"r²SCAN+rVV10": [9.2, 10.2, 10.9], "rev-vdW-DF2": [10.3, 11.1, 11.7], "optB88-vdW": [10.9, 11.6, 12.1], "spread": [1.7, 1.4, 1.2]}}}, "fastest_reaction_by_r²SCAN+rVV10_at_250_C": {"equation": "H₂ → H* + H*", "sort": "scission of its H–H bond", "lengths_at_its_top_Å": {"H–H, parting": 1.06}, "bader_charge_of_the_gas's_atoms_at_its_end_e": -0.98, "barrier_eV": {"r²SCAN+rVV10": 0.05, "rev-vdW-DF2": 0.07, "optB88-vdW": 0.08, "spread": "0.03 eV"}, "top_eV": {"r²SCAN+rVV10": -0.45, "rev-vdW-DF2": -0.34, "optB88-vdW": -0.27, "spread": "0.18 eV (40%)"}, "reaction_energy_eV": {"r²SCAN+rVV10": -1.62, "rev-vdW-DF2": -1.41, "optB88-vdW": -1.33, "spread": "0.29 eV (18%)"}, "vibrations": "calculated"}, "log10_rate_of_the_fastest_reaction_per_site_per_second": {"r²SCAN+rVV10": [6.3, 6.2, 6.2], "rev-vdW-DF2": [6.3, 6.2, 6.1], "optB88-vdW": [6.2, 6.2, 6.1], "spread": [0.1, 0.0, 0.1]}}}, "run_times": {"about": "Measured hours of all the calculations that this pair draws on, most of which other records share. A card is a GPU.", "programs": ["dft", "dft", "PET-MAD-S 1.6.0", "simple-dftd3 1.7"], "r²SCAN+rVV10": {"core_hours": 668.88}, "rev-vdW-DF2": {"core_hours": 39.91}, "optB88-vdW": {"core_hours": 39.42}, "HSE06-D3(BJ)": {"core_hours": 23.79}, "searches, and other runs": {"core_hours": 133.45, "card_hours": 0.06}}}